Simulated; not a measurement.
{"material": "amorphous Hf₀.₆Ta₀.₄O₂.₂ on GaN", "family": "amorphous insulators on GaN and silicon carbide", "design": {"channel": "GaN", "host": "Hf", "guest": "Ta", "share": 0.4, "nitrogen": 0}, "what": "one periodic stack of amorphous Hf₀.₆Ta₀.₄O₂.₂ and GaN(0001), with two interfaces", "formula": "Ga120Hf18Ta12H18N120O75", "method": "Quenched from the melt with the learned potential PET-MAD, and partly relaxed in r²SCAN with the channel's inner planes held. The barriers use this stack's line-up, HSE06 edges for the channel, and dielectric-dependent PBE0 edges for the vibrating glass. The channel is two mirrored halves, whose backs are capped with hydrogen and face each other across a gap.", "check_against_measurements": {"summary": "Barriers for holes were compared with 18 photoemission values from three groups, mostly of simple oxides on GaN. A change of insulator within one group's values was 0.63 eV off, against 1.03 eV for predicting no change, but among the metal oxides alone it was hardly better than predicting no change. Barriers for electrons failed the same check (1.6 eV off, no better than no change), and oxynitrides, the interface's own dipole and the other properties are unchecked.", "properties": {"barrier for holes": {"bar": "missed, with an error in a change of 0.63 eV, where 0.5 was allowed and predicting no change gives 1.03", "least_change_taken_as_resolved": "0.65 eV"}}, "failed": {"barrier for electrons": "an error in a change of 1.63 eV, against a bar of 0.50 and 1.60 for predicting no change"}}, "known_limit": "Against 12 measured cases on GaN and SiC, ten of this method's conduction edges were within about 0.8 eV, as often high as low. MgO's was about 3 eV too low, and that of an oxide of Al and Ti 1.5 eV too high. So a change in the barrier for electrons between insulators was no better than predicting none.", "caveats": ["By our own rule, a cell is partly crystallised if its cations' strongest Bragg peak is over half a perfect crystal's. Glassy ones have 0.15 to 0.4 of it, and some lie between.", "The hybrid's gaps of these glasses can miss those of real films by about 2 eV either way. Silica's is 9.9 eV against a measured 8.9 (Afanas'ev and Stesmans, 2000), and MgO's barriers on GaN are 2.3 eV for holes and 0.1 for electrons, against a measured 1.2 and 2.8 (Supardan and colleagues, 2019)."], "against_photoemission": "This very pair wasn't compared. In the check's HfO₂ on GaN, the barrier for holes is 0.31 eV above the median of 2 series of measurements (whose values span 1.3 eV). This design may miss by another amount.", "quench_ps": 13.8, "partly_crystallised": false, "strongest_bragg_peak_of_the_cations": 0.378, "barriers_ev": {"electrons": 1.277, "holes": 1.479}, "r2scan_gap_at_one_k_point_ev": 2.176, "largest_force_left_ev_angstrom": 0.049, "structure_from_learned_potential": {"lattice_angstrom": [[9.567, 5.524, 0.0], [-9.567, 5.524, 0.0], [0.0, 0.0, 44.353]], "sites_fractional": [["Ga", 0.005, 0.5046, 0.6321], ["Ga", 0.1637, 0.8374, 0.6322], ["Ga", 0.0007, 0.0034, 0.6324], ["Ga", 0.1668, 0.3343, 0.6324], ["Ga", 0.3338, 0.6737, 0.632], ["Ga", 0.3337, 0.172, 0.6334], ["Ga", 0.5009, 0.5038, 0.6322], ["Ga", 0.6669, 0.8363, 0.6322], ["Ga", 0.5032, 0.0032, 0.6316], ["Ga", 0.665, 0.3369, 0.6314], ["Ga", 0.8337, 0.6735, 0.6314], ["Ga", 0.835, 0.1712, 0.6318], ["N", 0.167, 0.6724, 0.6173], ["N", 0.3341, 0.0046, 0.6195], ["N", 0.1678, 0.169, 0.6179], ["N", 0.3328, 0.5039, 0.6193], ["N", 0.5003, 0.8363, 0.6168], ["N", 0.4988, 0.3357, 0.6175], ["N", 0.6652, 0.6686, 0.6175], ["N", 0.8352, 0.0045, 0.6185], ["N", 0.6691, 0.1725, 0.6174], ["N", 0.8352, 0.5039, 0.6194], ["N", 0.0005, 0.8388, 0.6169], ["N", 0.0019, 0.3369, 0.6175], ["Ga", 0.1669, 0.6676, 0.5738], ["Ga", 0.3334, 0.0007, 0.5747], ["Ga", 0.1669, 0.1667, 0.5741], ["Ga", 0.3332, 0.5005, 0.5745], ["Ga", 0.5001, 0.8336, 0.5736], ["Ga", 0.4994, 0.3332, 0.5739], ["Ga", 0.6662, 0.6669, 0.5739], ["Ga", 0.8337, 0.0004, 0.5742], ["Ga", 0.6671, 0.1673, 0.5738], ["Ga", 0.8339, 0.5006, 0.5744], ["Ga", 0.0004, 0.8344, 0.5736], ["Ga", 0.0004, 0.3337, 0.5739], ["N", 0.0, 0.5, 0.5596], ["N", 0.1667, 0.8333, 0.5596], ["N", 0.0, 0.0, 0.5596], ["N", 0.1667, 0.3333, 0.5596], ["N", 0.3333, 0.6667, 0.5596], ["N", 0.3333, 0.1667, 0.5596], ["N", 0.5, 0.5, 0.5596], ["N", 0.6667, 0.8333, 0.5596], ["N", 0.5, 0.0, 0.5596], ["N", 0.6667, 0.3333, 0.5596], ["N", 0.8333, 0.6667, 0.5596], ["N", 0.8333, 0.1667, 0.5596], ["Ga", 0.0, 0.5, 0.5155], ["Ga", 0.1667, 0.8333, 0.5155], ["Ga", 0.0, 0.0, 0.5155], ["Ga", 0.1667, 0.3333, 0.5155], ["Ga", 0.3333, 0.6667, 0.5155], ["Ga", 0.3333, 0.1667, 0.5155], ["Ga", 0.5, 0.5, 0.5155], ["Ga", 0.6667, 0.8333, 0.5155], ["Ga", 0.5, 0.0, 0.5155], ["Ga", 0.6667, 0.3333, 0.5155], ["Ga", 0.8333, 0.6667, 0.5155], ["Ga", 0.8333, 0.1667, 0.5155], ["N", 0.1667, 0.6667, 0.501], ["N", 0.3333, 1.0, 0.501], ["N", 0.1667, 0.1667, 0.501], ["N", 0.3333, 0.5, 0.501], ["N", 0.5, 0.8333, 0.501], ["N", 0.5, 0.3333, 0.501], ["N", 0.6667, 0.6667, 0.501], ["N", 0.8333, 1.0, 0.501], ["N", 0.6667, 0.1667, 0.501], ["N", 0.8333, 0.5, 0.501], ["N", 0.0, 0.8333, 0.501], ["N", 1.0, 0.3333, 0.501], ["Ga", 0.1667, 0.6667, 0.4569], ["Ga", 0.3333, 1.0, 0.4569], ["Ga", 0.1667, 0.1667, 0.4569], ["Ga", 0.3333, 0.5, 0.4569], ["Ga", 0.5, 0.8333, 0.4569], ["Ga", 0.5, 0.3333, 0.4569], ["Ga", 0.6667, 0.6667, 0.4569], ["Ga", 0.8333, 1.0, 0.4569], ["Ga", 0.6667, 0.1667, 0.4569], ["Ga", 0.8333, 0.5, 0.4569], ["Ga", 0.0, 0.8333, 0.4569], ["Ga", 1.0, 0.3333, 0.4569], ["N", 0.0, 0.5, 0.4425], ["N", 0.1667, 0.8333, 0.4425], ["N", 0.0, 0.0, 0.4425], ["N", 0.1667, 0.3333, 0.4425], ["N", 0.3333, 0.6667, 0.4425], ["N", 0.3333, 0.1667, 0.4425], ["N", 0.5, 0.5, 0.4425], ["N", 0.6667, 0.8333, 0.4425], ["N", 0.5, 0.0, 0.4425], ["N", 0.6667, 0.3333, 0.4425], ["N", 0.8333, 0.6667, 0.4425], ["N", 0.8333, 0.1667, 0.4425], ["Ga", 0.0, 0.5, 0.3984], ["Ga", 0.1667, 0.8333, 0.3984], ["Ga", 0.0, 0.0, 0.3984], ["Ga", 0.1667, 0.3333, 0.3984], ["Ga", 0.3333, 0.6667, 0.3984], ["Ga", 0.3333, 0.1667, 0.3984], ["Ga", 0.5, 0.5, 0.3984], ["Ga", 0.6667, 0.8333, 0.3984], ["Ga", 0.5, 0.0, 0.3984], ["Ga", 0.6667, 0.3333, 0.3984], ["Ga", 0.8333, 0.6667, 0.3984], ["Ga", 0.8333, 0.1667, 0.3984], ["N", 0.1667, 0.6667, 0.3839], ["N", 0.3333, 1.0, 0.3839], ["N", 0.1667, 0.1667, 0.3839], ["N", 0.3333, 0.5, 0.3839], ["N", 0.5, 0.8333, 0.3839], ["N", 0.5, 0.3333, 0.3839], ["N", 0.6667, 0.6667, 0.3839], ["N", 0.8333, 1.0, 0.3839], ["N", 0.6667, 0.1667, 0.3839], ["N", 0.8333, 0.5, 0.3839], ["N", 0.0, 0.8333, 0.3839], ["N", 1.0, 0.3333, 0.3839], ["H", 0.3333, 1.0, 0.3609], ["H", 0.1667, 0.1667, 0.3609], ["H", 0.3333, 0.5, 0.3609], ["H", 0.5, 0.8333, 0.3609], ["H", 0.6667, 0.6667, 0.3609], ["H", 0.6667, 0.1667, 0.3609], ["H", 0.8333, 0.5, 0.3609], ["H", 0.0, 0.8333, 0.3609], ["H", 1.0, 0.3333, 0.3609], ["Ga", 0.9984, 0.5011, 0.0021], ["Ga", 0.1619, 0.839, 0.9982], ["Ga", 0.9843, 0.9961, 0.0009], ["Ga", 0.1646, 0.3305, 0.9984], ["Ga", 0.3283, 0.6663, 0.0009], ["Ga", 0.3305, 0.1614, 0.0035], ["Ga", 0.4915, 0.4951, 0.9978], ["Ga", 0.6539, 0.8221, 0.0002], ["Ga", 0.5097, 0.998, 0.9975], ["Ga", 0.6596, 0.3328, 0.0032], ["Ga", 0.8323, 0.6702, 0.0021], ["Ga", 0.8285, 0.1668, 0.9989], ["N", 0.1622, 0.6707, 0.0136], ["N", 0.3378, 0.996, 0.0134], ["N", 0.1584, 0.1619, 0.0138], ["N", 0.3273, 0.4967, 0.0141], ["N", 0.4929, 0.8282, 0.0155], ["N", 0.4943, 0.3339, 0.0155], ["N", 0.6597, 0.6577, 0.0142], ["N", 0.8195, 0.9975, 0.0152], ["N", 0.6666, 0.1706, 0.0147], ["N", 0.8312, 0.5009, 0.0151], ["N", 0.9957, 0.836, 0.0158], ["N", 0.9995, 0.333, 0.0137], ["Ga", 0.1667, 0.6682, 0.0581], ["Ga", 0.3347, 0.9983, 0.0578], ["Ga", 0.1648, 0.1662, 0.0583], ["Ga", 0.3329, 0.4994, 0.058], ["Ga", 0.4995, 0.8333, 0.0586], ["Ga", 0.4995, 0.3346, 0.0591], ["Ga", 0.6652, 0.6653, 0.0583], ["Ga", 0.8311, 0.9997, 0.0585], ["Ga", 0.6667, 0.1662, 0.0585], ["Ga", 0.8333, 0.5004, 0.059], ["Ga", 0.0001, 0.8341, 0.0589], ["Ga", 0.0001, 0.3326, 0.0581], ["N", 0.0, 0.5, 0.073], ["N", 0.1667, 0.8333, 0.073], ["N", 0.0, 0.0, 0.073], ["N", 0.1667, 0.3333, 0.073], ["N", 0.3333, 0.6667, 0.073], ["N", 0.3333, 0.1667, 0.073], ["N", 0.5, 0.5, 0.073], ["N", 0.6667, 0.8333, 0.073], ["N", 0.5, 0.0, 0.073], ["N", 0.6667, 0.3333, 0.073], ["N", 0.8333, 0.6667, 0.073], ["N", 0.8333, 0.1667, 0.073], ["Ga", 0.0, 0.5, 0.1171], ["Ga", 0.1667, 0.8333, 0.1171], ["Ga", 0.0, 0.0, 0.1171], ["Ga", 0.1667, 0.3333, 0.1171], ["Ga", 0.3333, 0.6667, 0.1171], ["Ga", 0.3333, 0.1667, 0.1171], ["Ga", 0.5, 0.5, 0.1171], ["Ga", 0.6667, 0.8333, 0.1171], ["Ga", 0.5, 0.0, 0.1171], ["Ga", 0.6667, 0.3333, 0.1171], ["Ga", 0.8333, 0.6667, 0.1171], ["Ga", 0.8333, 0.1667, 0.1171], ["N", 0.1667, 0.6667, 0.1315], ["N", 0.3333, 1.0, 0.1315], ["N", 0.1667, 0.1667, 0.1315], ["N", 0.3333, 0.5, 0.1315], ["N", 0.5, 0.8333, 0.1315], ["N", 0.5, 0.3333, 0.1315], ["N", 0.6667, 0.6667, 0.1315], ["N", 0.8333, 1.0, 0.1315], ["N", 0.6667, 0.1667, 0.1315], ["N", 0.8333, 0.5, 0.1315], ["N", 0.0, 0.8333, 0.1315], ["N", 1.0, 0.3333, 0.1315], ["Ga", 0.1667, 0.6667, 0.1757], ["Ga", 0.3333, 1.0, 0.1757], ["Ga", 0.1667, 0.1667, 0.1757], ["Ga", 0.3333, 0.5, 0.1757], ["Ga", 0.5, 0.8333, 0.1757], ["Ga", 0.5, 0.3333, 0.1757], ["Ga", 0.6667, 0.6667, 0.1757], ["Ga", 0.8333, 1.0, 0.1757], ["Ga", 0.6667, 0.1667, 0.1757], ["Ga", 0.8333, 0.5, 0.1757], ["Ga", 0.0, 0.8333, 0.1757], ["Ga", 1.0, 0.3333, 0.1757], ["N", 0.0, 0.5, 0.1901], ["N", 0.1667, 0.8333, 0.1901], ["N", 0.0, 0.0, 0.1901], ["N", 0.1667, 0.3333, 0.1901], ["N", 0.3333, 0.6667, 0.1901], ["N", 0.3333, 0.1667, 0.1901], ["N", 0.5, 0.5, 0.1901], ["N", 0.6667, 0.8333, 0.1901], ["N", 0.5, 0.0, 0.1901], ["N", 0.6667, 0.3333, 0.1901], ["N", 0.8333, 0.6667, 0.1901], ["N", 0.8333, 0.1667, 0.1901], ["Ga", 0.0, 0.5, 0.2342], ["Ga", 0.1667, 0.8333, 0.2342], ["Ga", 0.0, 0.0, 0.2342], ["Ga", 0.1667, 0.3333, 0.2342], ["Ga", 0.3333, 0.6667, 0.2342], ["Ga", 0.3333, 0.1667, 0.2342], ["Ga", 0.5, 0.5, 0.2342], ["Ga", 0.6667, 0.8333, 0.2342], ["Ga", 0.5, 0.0, 0.2342], ["Ga", 0.6667, 0.3333, 0.2342], ["Ga", 0.8333, 0.6667, 0.2342], ["Ga", 0.8333, 0.1667, 0.2342], ["N", 0.1667, 0.6667, 0.2487], ["N", 0.3333, 1.0, 0.2487], ["N", 0.1667, 0.1667, 0.2487], ["N", 0.3333, 0.5, 0.2487], ["N", 0.5, 0.8333, 0.2487], ["N", 0.5, 0.3333, 0.2487], ["N", 0.6667, 0.6667, 0.2487], ["N", 0.8333, 1.0, 0.2487], ["N", 0.6667, 0.1667, 0.2487], ["N", 0.8333, 0.5, 0.2487], ["N", 0.0, 0.8333, 0.2487], ["N", 1.0, 0.3333, 0.2487], ["H", 0.3333, 1.0, 0.2717], ["H", 0.1667, 0.1667, 0.2717], ["H", 0.3333, 0.5, 0.2717], ["H", 0.5, 0.8333, 0.2717], ["H", 0.6667, 0.6667, 0.2717], ["H", 0.6667, 0.1667, 0.2717], ["H", 0.8333, 0.5, 0.2717], ["H", 0.0, 0.8333, 0.2717], ["H", 1.0, 0.3333, 0.2717], ["O", 0.7968, 0.9528, 0.844], ["O", 0.1819, 0.4958, 0.9081], ["O", 0.6354, 0.3206, 0.6737], ["Ta", 0.962, 0.8238, 0.702], ["O", 0.9164, 0.9656, 0.9614], ["O", 0.8158, 0.6746, 0.8511], ["O", 0.5709, 0.0453, 0.7865], ["O", 0.1098, 0.0765, 0.9189], ["O", 0.5358, 0.0149, 0.6721], ["O", 0.4959, 0.3382, 0.8157], ["O", 0.1772, 0.126, 0.7912], ["Hf", 0.0071, 0.3421, 0.7001], ["O", 0.1263, 0.9955, 0.7227], ["O", 0.2661, 0.8939, 0.7761], ["Ta", 0.0042, 0.7328, 0.8578], ["O", 0.0542, 0.8172, 0.894], ["Hf", 0.6456, 0.6777, 0.7505], ["Hf", 0.7618, 0.4274, 0.8719], ["O", 0.503, 0.4783, 0.6734], ["O", 0.4138, 0.155, 0.7769], ["O", 0.3434, 0.2976, 0.7287], ["O", 0.1423, 0.3018, 0.6737], ["Hf", 0.6656, 0.6709, 0.8853], ["O", 0.0153, 0.582, 0.7729], ["Ta", 0.1333, 0.5085, 0.7698], ["Ta", 0.3589, 0.5505, 0.9316], ["O", 0.8422, 0.2032, 0.6736], ["O", 0.3812, 0.0854, 0.8347], ["O", 0.6333, 0.7838, 0.96], ["Ta", 0.2743, 0.2248, 0.9305], ["O", 0.9761, 0.4876, 0.9589], ["O", 0.4996, 0.6638, 0.9041], ["Hf", 0.6086, 0.226, 0.8104], ["O", 0.0222, 0.234, 0.8384], ["O", 0.5988, 0.0066, 0.962], ["Ta", 0.1617, 0.1587, 0.7025], ["O", 0.2183, 0.3723, 0.7784], ["O", 0.6979, 0.3343, 0.7737], ["Ta", 0.4373, 0.6656, 0.8169], ["O", 0.3819, 0.1831, 0.9019], ["Hf", 0.8283, 0.4984, 0.7512], ["O", 0.7421, 0.1539, 0.8325], ["Ta", 0.5087, 0.3538, 0.7001], ["O", 0.9834, 0.5593, 0.8625], ["O", 0.3376, 0.8398, 0.7226], ["O", 0.4948, 0.8379, 0.8311], ["Hf", 0.0324, 0.2002, 0.7944], ["O", 0.3341, 0.7069, 0.6731], ["O", 0.9784, 0.3381, 0.782], ["O", 0.4462, 0.471, 0.956], ["O", 0.8443, 0.3798, 0.9098], ["O", 0.8561, 0.6689, 0.9592], ["Hf", 0.1847, 0.3716, 0.8686], ["O", 0.0213, 0.008, 0.6747], ["O", 0.5088, 0.1816, 0.7207], ["Ta", 0.835, 0.113, 0.8636], ["O", 0.1347, 0.8221, 0.6737], ["O", 0.321, 0.6511, 0.9594], ["O", 0.8411, 0.351, 0.7209], ["O", 0.803, 0.8343, 0.9082], ["Hf", 0.6705, 0.1753, 0.6989], ["Hf", 0.1705, 0.6954, 0.6995], ["Hf", 0.3663, 0.3189, 0.7752], ["O", 0.6637, 0.3633, 0.9611], ["O", 0.8249, 0.8077, 0.7286], ["O", 0.8452, 0.7139, 0.6713], ["O", 0.8591, 0.0389, 0.7825], ["O", 0.2712, 0.2626, 0.8511], ["O", 0.5761, 0.4467, 0.87], ["Hf", 0.5126, 0.8316, 0.6989], ["O", 0.7634, 0.5623, 0.9062], ["Hf", 0.6847, 0.9663, 0.8051], ["Hf", 0.4444, 0.0135, 0.7496], ["O", 0.5083, 0.6861, 0.7255], ["O", 0.7252, 0.0391, 0.8977], ["Hf", 0.734, 0.9675, 0.9406], ["O", 0.7751, 0.6231, 0.7786], ["O", 0.5822, 0.6479, 0.8404], ["O", 0.1457, 0.518, 0.7271], ["O", 0.3201, 0.3811, 0.9028], ["Hf", 0.6599, 0.5422, 0.8157], ["Hf", 0.9892, 0.8722, 0.9337], ["O", 0.3398, 0.1757, 0.9629], ["O", 0.1694, 0.3314, 0.9542], ["Ta", 0.4304, 0.2533, 0.863], ["O", 0.3021, 0.6477, 0.787], ["O", 0.9912, 0.2432, 0.8923], ["O", 0.2901, 0.5362, 0.8426], ["O", 0.1041, 0.8576, 0.8264], ["O", 0.6071, 0.779, 0.7855], ["O", 0.5006, 0.5242, 0.7836], ["O", 0.6119, 0.0102, 0.7272], ["O", 0.1298, 0.8683, 0.9594], ["O", 0.0478, 0.5112, 0.673], ["Ta", 0.2483, 0.0068, 0.8032], ["Ta", 0.8154, 0.4944, 0.9414], ["O", 0.3291, 0.1978, 0.6758], ["O", 0.6401, 0.4908, 0.7283], ["O", 0.6542, 0.8392, 0.6723], ["O", 0.0527, 0.213, 0.7257], ["O", 0.986, 0.6763, 0.7198], ["Hf", 0.0026, 0.3452, 0.9311], ["O", 0.7578, 0.4328, 0.8265], ["O", 0.8704, 0.1817, 0.9569], ["O", 0.6027, 0.2363, 0.862]]}, "structure_after_r2scan": {"lattice_angstrom": [[9.567, 5.524, 0.0], [-9.567, 5.524, 0.0], [0.0, 0.0, 44.353]], "sites_fractional": [["Ga", 0.0062, 0.5006, 0.6321], ["Ga", 0.1647, 0.8327, 0.6327], ["Ga", 0.0015, 0.9988, 0.6324], ["Ga", 0.1676, 0.3296, 0.6321], ["Ga", 0.3348, 0.669, 0.6318], ["Ga", 0.3341, 0.1674, 0.6329], ["Ga", 0.5022, 0.4994, 0.6327], ["Ga", 0.6679, 0.8322, 0.6319], ["Ga", 0.5037, 0.9984, 0.6314], ["Ga", 0.6659, 0.3322, 0.6311], ["Ga", 0.8344, 0.6689, 0.6314], ["Ga", 0.8358, 0.1671, 0.6311], ["N", 0.1683, 0.6688, 0.6175], ["N", 0.3345, 0.0001, 0.6195], ["N", 0.1681, 0.1644, 0.6176], ["N", 0.3342, 0.4996, 0.6193], ["N", 0.5011, 0.8321, 0.6167], ["N", 0.4998, 0.3319, 0.6175], ["N", 0.6662, 0.6641, 0.6175], ["N", 0.8363, 0.0005, 0.6183], ["N", 0.6695, 0.1681, 0.6172], ["N", 0.8362, 0.4997, 0.6193], ["N", 0.0017, 0.8346, 0.6171], ["N", 0.0033, 0.3334, 0.6174], ["Ga", 0.1671, 0.6674, 0.5739], ["Ga", 0.3333, 0.0, 0.5747], ["Ga", 0.1668, 0.1661, 0.574], ["Ga", 0.3336, 0.5001, 0.5745], ["Ga", 0.5001, 0.8331, 0.5736], ["Ga", 0.4995, 0.333, 0.5738], ["Ga", 0.6663, 0.6662, 0.5739], ["Ga", 0.8339, 0.9999, 0.5741], ["Ga", 0.667, 0.1668, 0.5737], ["Ga", 0.834, 0.5001, 0.5744], ["Ga", 0.0006, 0.8339, 0.5737], ["Ga", 0.0006, 0.3335, 0.5738], ["N", 0.0, 0.5, 0.5596], ["N", 0.1667, 0.8333, 0.5596], ["N", 0.0, 0.0, 0.5596], ["N", 0.1667, 0.3333, 0.5596], ["N", 0.3333, 0.6667, 0.5596], ["N", 0.3333, 0.1667, 0.5596], ["N", 0.5, 0.5, 0.5596], ["N", 0.6667, 0.8333, 0.5596], ["N", 0.5, 0.0, 0.5596], ["N", 0.6667, 0.3333, 0.5596], ["N", 0.8333, 0.6667, 0.5596], ["N", 0.8333, 0.1667, 0.5596], ["Ga", 0.0, 0.5, 0.5155], ["Ga", 0.1667, 0.8333, 0.5155], ["Ga", 0.0, 0.0, 0.5155], ["Ga", 0.1667, 0.3333, 0.5155], ["Ga", 0.3333, 0.6667, 0.5155], ["Ga", 0.3333, 0.1667, 0.5155], ["Ga", 0.5, 0.5, 0.5155], ["Ga", 0.6667, 0.8333, 0.5155], ["Ga", 0.5, 0.0, 0.5155], ["Ga", 0.6667, 0.3333, 0.5155], ["Ga", 0.8333, 0.6667, 0.5155], ["Ga", 0.8333, 0.1667, 0.5155], ["N", 0.1667, 0.6667, 0.501], ["N", 0.3333, 1.0, 0.501], ["N", 0.1667, 0.1667, 0.501], ["N", 0.3333, 0.5, 0.501], ["N", 0.5, 0.8333, 0.501], ["N", 0.5, 0.3333, 0.501], ["N", 0.6667, 0.6667, 0.501], ["N", 0.8333, 1.0, 0.501], ["N", 0.6667, 0.1667, 0.501], ["N", 0.8333, 0.5, 0.501], ["N", 0.0, 0.8333, 0.501], ["N", 1.0, 0.3333, 0.501], ["Ga", 0.1667, 0.6667, 0.4569], ["Ga", 0.3333, 1.0, 0.4569], ["Ga", 0.1667, 0.1667, 0.4569], ["Ga", 0.3333, 0.5, 0.4569], ["Ga", 0.5, 0.8333, 0.4569], ["Ga", 0.5, 0.3333, 0.4569], ["Ga", 0.6667, 0.6667, 0.4569], ["Ga", 0.8333, 1.0, 0.4569], ["Ga", 0.6667, 0.1667, 0.4569], ["Ga", 0.8333, 0.5, 0.4569], ["Ga", 0.0, 0.8333, 0.4569], ["Ga", 1.0, 0.3333, 0.4569], ["N", 0.0, 0.5, 0.4425], ["N", 0.1667, 0.8333, 0.4425], ["N", 0.0, 0.0, 0.4425], ["N", 0.1667, 0.3333, 0.4425], ["N", 0.3333, 0.6667, 0.4425], ["N", 0.3333, 0.1667, 0.4425], ["N", 0.5, 0.5, 0.4425], ["N", 0.6667, 0.8333, 0.4425], ["N", 0.5, 0.0, 0.4425], ["N", 0.6667, 0.3333, 0.4425], ["N", 0.8333, 0.6667, 0.4425], ["N", 0.8333, 0.1667, 0.4425], ["Ga", 0.0, 0.5, 0.3984], ["Ga", 0.1667, 0.8333, 0.3984], ["Ga", 0.0, 0.0, 0.3984], ["Ga", 0.1667, 0.3333, 0.3984], ["Ga", 0.3333, 0.6667, 0.3984], ["Ga", 0.3333, 0.1667, 0.3984], ["Ga", 0.5, 0.5, 0.3984], ["Ga", 0.6667, 0.8333, 0.3984], ["Ga", 0.5, 0.0, 0.3984], ["Ga", 0.6667, 0.3333, 0.3984], ["Ga", 0.8333, 0.6667, 0.3984], ["Ga", 0.8333, 0.1667, 0.3984], ["N", 0.1667, 0.6667, 0.3839], ["N", 0.3333, 1.0, 0.3839], ["N", 0.1667, 0.1667, 0.3839], ["N", 0.3333, 0.5, 0.3839], ["N", 0.5, 0.8333, 0.3839], ["N", 0.5, 0.3333, 0.3839], ["N", 0.6667, 0.6667, 0.3839], ["N", 0.8333, 1.0, 0.3839], ["N", 0.6667, 0.1667, 0.3839], ["N", 0.8333, 0.5, 0.3839], ["N", 0.0, 0.8333, 0.3839], ["N", 1.0, 0.3333, 0.3839], ["H", 0.3333, 1.0, 0.3609], ["H", 0.1667, 0.1667, 0.3609], ["H", 0.3333, 0.5, 0.3609], ["H", 0.5, 0.8333, 0.3609], ["H", 0.6667, 0.6667, 0.3609], ["H", 0.6667, 0.1667, 0.3609], ["H", 0.8333, 0.5, 0.3609], ["H", 0.0, 0.8333, 0.3609], ["H", 1.0, 0.3333, 0.3609], ["Ga", 0.0013, 0.5017, 0.002], ["Ga", 0.165, 0.8398, 0.9979], ["Ga", 0.9899, 0.999, 0.9998], ["Ga", 0.1682, 0.3366, 0.9999], ["Ga", 0.3332, 0.6681, 1.0], ["Ga", 0.3315, 0.164, 0.0021], ["Ga", 0.4961, 0.4979, 0.0006], ["Ga", 0.6593, 0.8243, 0.0008], ["Ga", 0.5124, 0.9998, 0.9974], ["Ga", 0.662, 0.3322, 0.0034], ["Ga", 0.8346, 0.6696, 0.0023], ["Ga", 0.8343, 0.17, 0.9998], ["N", 0.1663, 0.6717, 0.0132], ["N", 0.3402, 0.9991, 0.0128], ["N", 0.1619, 0.1654, 0.0136], ["N", 0.3317, 0.5012, 0.0154], ["N", 0.4968, 0.8305, 0.0152], ["N", 0.4962, 0.3325, 0.0156], ["N", 0.6648, 0.6607, 0.0152], ["N", 0.8254, 0.9997, 0.0149], ["N", 0.6696, 0.1703, 0.0149], ["N", 0.8334, 0.5009, 0.0153], ["N", 0.9985, 0.8373, 0.0153], ["N", 0.0013, 0.3351, 0.0148], ["Ga", 0.1675, 0.6683, 0.0579], ["Ga", 0.335, 0.999, 0.0575], ["Ga", 0.1653, 0.1664, 0.0581], ["Ga", 0.333, 0.5004, 0.0587], ["Ga", 0.4995, 0.8333, 0.0584], ["Ga", 0.4993, 0.3337, 0.0592], ["Ga", 0.6663, 0.666, 0.0589], ["Ga", 0.8321, 1.0, 0.0584], ["Ga", 0.6669, 0.166, 0.0586], ["Ga", 0.8336, 0.5004, 0.0592], ["Ga", 0.0004, 0.8344, 0.0587], ["Ga", 0.0001, 0.333, 0.0586], ["N", 0.0, 0.5, 0.073], ["N", 0.1667, 0.8333, 0.073], ["N", 0.0, 0.0, 0.073], ["N", 0.1667, 0.3333, 0.073], ["N", 0.3333, 0.6667, 0.073], ["N", 0.3333, 0.1667, 0.073], ["N", 0.5, 0.5, 0.073], ["N", 0.6667, 0.8333, 0.073], ["N", 0.5, 0.0, 0.073], ["N", 0.6667, 0.3333, 0.073], ["N", 0.8333, 0.6667, 0.073], ["N", 0.8333, 0.1667, 0.073], ["Ga", 0.0, 0.5, 0.1171], ["Ga", 0.1667, 0.8333, 0.1171], ["Ga", 0.0, 0.0, 0.1171], ["Ga", 0.1667, 0.3333, 0.1171], ["Ga", 0.3333, 0.6667, 0.1171], ["Ga", 0.3333, 0.1667, 0.1171], ["Ga", 0.5, 0.5, 0.1171], ["Ga", 0.6667, 0.8333, 0.1171], ["Ga", 0.5, 0.0, 0.1171], ["Ga", 0.6667, 0.3333, 0.1171], ["Ga", 0.8333, 0.6667, 0.1171], ["Ga", 0.8333, 0.1667, 0.1171], ["N", 0.1667, 0.6667, 0.1315], ["N", 0.3333, 1.0, 0.1315], ["N", 0.1667, 0.1667, 0.1315], ["N", 0.3333, 0.5, 0.1315], ["N", 0.5, 0.8333, 0.1315], ["N", 0.5, 0.3333, 0.1315], ["N", 0.6667, 0.6667, 0.1315], ["N", 0.8333, 1.0, 0.1315], ["N", 0.6667, 0.1667, 0.1315], ["N", 0.8333, 0.5, 0.1315], ["N", 0.0, 0.8333, 0.1315], ["N", 1.0, 0.3333, 0.1315], ["Ga", 0.1667, 0.6667, 0.1757], ["Ga", 0.3333, 1.0, 0.1757], ["Ga", 0.1667, 0.1667, 0.1757], ["Ga", 0.3333, 0.5, 0.1757], ["Ga", 0.5, 0.8333, 0.1757], ["Ga", 0.5, 0.3333, 0.1757], ["Ga", 0.6667, 0.6667, 0.1757], ["Ga", 0.8333, 1.0, 0.1757], ["Ga", 0.6667, 0.1667, 0.1757], ["Ga", 0.8333, 0.5, 0.1757], ["Ga", 0.0, 0.8333, 0.1757], ["Ga", 1.0, 0.3333, 0.1757], ["N", 0.0, 0.5, 0.1901], ["N", 0.1667, 0.8333, 0.1901], ["N", 0.0, 0.0, 0.1901], ["N", 0.1667, 0.3333, 0.1901], ["N", 0.3333, 0.6667, 0.1901], ["N", 0.3333, 0.1667, 0.1901], ["N", 0.5, 0.5, 0.1901], ["N", 0.6667, 0.8333, 0.1901], ["N", 0.5, 0.0, 0.1901], ["N", 0.6667, 0.3333, 0.1901], ["N", 0.8333, 0.6667, 0.1901], ["N", 0.8333, 0.1667, 0.1901], ["Ga", 0.0, 0.5, 0.2342], ["Ga", 0.1667, 0.8333, 0.2342], ["Ga", 0.0, 0.0, 0.2342], ["Ga", 0.1667, 0.3333, 0.2342], ["Ga", 0.3333, 0.6667, 0.2342], ["Ga", 0.3333, 0.1667, 0.2342], ["Ga", 0.5, 0.5, 0.2342], ["Ga", 0.6667, 0.8333, 0.2342], ["Ga", 0.5, 0.0, 0.2342], ["Ga", 0.6667, 0.3333, 0.2342], ["Ga", 0.8333, 0.6667, 0.2342], ["Ga", 0.8333, 0.1667, 0.2342], ["N", 0.1667, 0.6667, 0.2487], ["N", 0.3333, 1.0, 0.2487], ["N", 0.1667, 0.1667, 0.2487], ["N", 0.3333, 0.5, 0.2487], ["N", 0.5, 0.8333, 0.2487], ["N", 0.5, 0.3333, 0.2487], ["N", 0.6667, 0.6667, 0.2487], ["N", 0.8333, 1.0, 0.2487], ["N", 0.6667, 0.1667, 0.2487], ["N", 0.8333, 0.5, 0.2487], ["N", 0.0, 0.8333, 0.2487], ["N", 1.0, 0.3333, 0.2487], ["H", 0.3333, 1.0, 0.2717], ["H", 0.1667, 0.1667, 0.2717], ["H", 0.3333, 0.5, 0.2717], ["H", 0.5, 0.8333, 0.2717], ["H", 0.6667, 0.6667, 0.2717], ["H", 0.6667, 0.1667, 0.2717], ["H", 0.8333, 0.5, 0.2717], ["H", 0.0, 0.8333, 0.2717], ["H", 1.0, 0.3333, 0.2717], ["O", 0.8004, 0.9291, 0.8457], ["O", 0.1911, 0.4767, 0.9056], ["O", 0.6365, 0.3082, 0.6732], ["Ta", 0.965, 0.8116, 0.7019], ["O", 0.9349, 0.9762, 0.9595], ["O", 0.8296, 0.6495, 0.8523], ["O", 0.5867, 0.0293, 0.7859], ["O", 0.1151, 0.0378, 0.9109], ["O", 0.5379, 0.0027, 0.6716], ["O", 0.5076, 0.3159, 0.8152], ["O", 0.1927, 0.1142, 0.7941], ["Hf", 0.0103, 0.3321, 0.6992], ["O", 0.1251, 0.9841, 0.7229], ["O", 0.2797, 0.8742, 0.7774], ["Ta", 0.0205, 0.7169, 0.8595], ["O", 0.0439, 0.7673, 0.8985], ["Hf", 0.647, 0.6591, 0.7495], ["Hf", 0.7801, 0.4232, 0.8712], ["O", 0.5049, 0.4668, 0.6735], ["O", 0.4173, 0.1359, 0.775], ["O", 0.3424, 0.2798, 0.7281], ["O", 0.1451, 0.2922, 0.6732], ["Hf", 0.6697, 0.655, 0.8848], ["O", 0.0154, 0.5583, 0.7724], ["Ta", 0.1332, 0.4838, 0.77], ["Ta", 0.3593, 0.5313, 0.9348], ["O", 0.8447, 0.1932, 0.6728], ["O", 0.414, 0.0675, 0.8324], ["O", 0.6529, 0.7967, 0.9606], ["Ta", 0.2914, 0.1687, 0.9218], ["O", 0.9802, 0.4862, 0.9592], ["O", 0.497, 0.624, 0.904], ["Hf", 0.6351, 0.212, 0.8097], ["O", 0.0379, 0.2075, 0.8404], ["O", 0.5966, 0.0096, 0.9611], ["Ta", 0.1618, 0.1469, 0.7023], ["O", 0.2193, 0.3469, 0.7761], ["O", 0.7057, 0.3189, 0.7724], ["Ta", 0.4436, 0.6359, 0.816], ["O", 0.4209, 0.1452, 0.8989], ["Hf", 0.8335, 0.4856, 0.7502], ["O", 0.7604, 0.1362, 0.8314], ["Ta", 0.5075, 0.3373, 0.6994], ["O", 0.0006, 0.5432, 0.8606], ["O", 0.343, 0.8272, 0.7227], ["O", 0.4986, 0.8082, 0.8306], ["Hf", 0.0402, 0.1787, 0.7959], ["O", 0.3365, 0.6955, 0.6731], ["O", 0.9843, 0.3183, 0.7861], ["O", 0.4637, 0.4831, 0.9599], ["O", 0.8569, 0.3801, 0.91], ["O", 0.8553, 0.6602, 0.9596], ["Hf", 0.1937, 0.3435, 0.8714], ["O", 0.0222, 0.9959, 0.6745], ["O", 0.5121, 0.167, 0.7201], ["Ta", 0.8447, 0.094, 0.8644], ["O", 0.1389, 0.8118, 0.6743], ["O", 0.3383, 0.6573, 0.9583], ["O", 0.8442, 0.3382, 0.7201], ["O", 0.8065, 0.8182, 0.9069], ["Hf", 0.6731, 0.1622, 0.6984], ["Hf", 0.1746, 0.6833, 0.6999], ["Hf", 0.3708, 0.2982, 0.7745], ["O", 0.6664, 0.3513, 0.9613], ["O", 0.8255, 0.7924, 0.7282], ["O", 0.8477, 0.6991, 0.6716], ["O", 0.8688, 0.0149, 0.7844], ["O", 0.2828, 0.2253, 0.8592], ["O", 0.5847, 0.4266, 0.8672], ["Hf", 0.5163, 0.8181, 0.6985], ["O", 0.7528, 0.5403, 0.9066], ["Hf", 0.6909, 0.9407, 0.8062], ["Hf", 0.4543, 0.9989, 0.7497], ["O", 0.5103, 0.6715, 0.725], ["O", 0.7246, 0.0261, 0.897], ["Hf", 0.7371, 0.9777, 0.9412], ["O", 0.7789, 0.607, 0.7776], ["O", 0.6, 0.635, 0.8391], ["O", 0.1477, 0.5022, 0.7269], ["O", 0.3116, 0.3407, 0.91], ["Hf", 0.6711, 0.5232, 0.8153], ["Hf", 0.9833, 0.8571, 0.9336], ["O", 0.3324, 0.172, 0.9611], ["O", 0.1716, 0.3671, 0.9584], ["Ta", 0.4556, 0.2315, 0.8598], ["O", 0.2979, 0.6184, 0.7887], ["O", 0.9949, 0.2237, 0.8942], ["O", 0.3077, 0.4951, 0.8421], ["O", 0.1308, 0.8585, 0.8312], ["O", 0.61, 0.7589, 0.7842], ["O", 0.5017, 0.5034, 0.7848], ["O", 0.6191, 0.9978, 0.7263], ["O", 0.134, 0.8665, 0.9591], ["O", 0.0501, 0.503, 0.6728], ["Ta", 0.2654, 0.9908, 0.8039], ["Ta", 0.816, 0.4856, 0.9417], ["O", 0.3294, 0.1857, 0.6753], ["O", 0.6352, 0.471, 0.7286], ["O", 0.6581, 0.8276, 0.672], ["O", 0.0521, 0.2012, 0.7249], ["O", 0.9915, 0.6665, 0.7203], ["Hf", 0.0126, 0.3458, 0.9312], ["O", 0.7751, 0.4204, 0.825], ["O", 0.8745, 0.1833, 0.9577], ["O", 0.6353, 0.2282, 0.8614]]}, "definitions": "The barrier for holes is the channel's valence edge less the insulator's, and that for electrons is the insulator's conduction edge less the channel's. By our own rule, the glass's valence edge passes over one filled level for every 20 anions, which in oxides usually puts it 0.2 to 0.7 eV under the highest, and with nitrogen can put it further. Its conduction edge passes over up to as many empty levels that are spread over fewer than ten atoms.", "run_times": ["r²SCAN and HSE06 on the channel's crystal (4 atoms): 11 s on 16 vCPUs (Intel Xeon).", "melt, quench and vibrations of the glass with PET-MAD, 6 runs (96 atoms): 2,324 to 2,488 s each on 4 vCPUs (AMD EPYC).", "r²SCAN relaxation of the glass in the DFT code, 6 runs (96 atoms): 133 to 468 s each on 16 vCPUs (AMD EPYC, Intel Xeon).", "levels of the glass in the DFT code, once with HSE06 and twice with dielectric-dependent PBE0, 6 runs (96 atoms): 323 to 641 s each on 16 vCPUs (AMD EPYC, Intel Xeon).", "melt and quench of the insulator on the channel with PET-MAD, 10 runs (273 atoms): 571 to 1,569 s each on 16 vCPUs (AMD EPYC, Intel Xeon).", "r²SCAN relaxation of the stack in the DFT code, 10 runs (363 atoms): 396 to 597 s each on 16 vCPUs (AMD EPYC, Intel Xeon)."]}